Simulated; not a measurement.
{"formula": "Sn3Te4", "space_group": "R-3m", "property": "surface energy and work function", "of": {"face": "(0 0 0 1)", "termination": "Te, with Sn at 1.63 Å beneath it as cut"}, "method": {"name": "r²SCAN+rVV10 on a slab", "program": "dft", "known_error": "In our r²SCAN tests, work functions were 0.2 eV too low on average and up to 0.7 (37 faces of 16 crystals), and five elements' mean surface energies within 21% of measurement; compounds' are untested."}, "notes": ["The surface stress is rough: in our test on one face of a metal, it went from 0.8 to 1.9 N/m with the mesh and the thickness.", "Layers, chains or molecules can stay where the learned potential left them, with forces under the limit, so the outer atoms' moves are unsure.", "The cut breaks no bond between nearest neighbours.", "The slab is bare and stoichiometric. A learned potential (PET-OMat) chose its cut and starting positions, from which r²SCAN+rVV10 relaxed it. A reconstruction may have been missed, and no other thickness was tried.", "The values leave out spin–orbit coupling."], "values": {"surface_energy_J_per_m2": 0.17, "cleavage_energy_meV_per_A2": 21.6, "work_function_eV": 4.98, "tensile_surface_stress_averaged_over_directions_N_per_m": 0.1, "outer_atoms_move_out_from_slab_middle_A": {"Te": -0.01}}, "structure": {"cell": {"a": 4.266, "c": 42.544}, "sites": [["Sn", "3a", 0, 0, 0], ["Sn", "6c", 0, 0, 0.2417], ["Te", "6c", 0, 0, 0.1301], ["Te", "6c", 0, 0, 0.3764]], "relaxed_in": "r²SCAN+rVV10", "starting_structure": "a calculated one from the Alexandria database", "slab": {"atoms": 7, "thickness_A": 14.2, "surface_cell": {"a": 4.27, "b": 4.27, "gamma": 120.0}}}, "ground_state": {"method": "r²SCAN+rVV10", "program": "dft", "energy_above_hull_meV_per_atom": 0, "magnetic_order": "none"}, "run_times": {"this_property": ["The learned potential PET-OMat, first guess at the structure, which DFT may not use (7 atoms): 13 s on 4 vCPUs (AMD EPYC).", "The learned potential PET-OMat, screening and relaxations of candidate slabs, 3 runs (at most 112 atoms): from 70 s (1 face) to 3.1 min (14 faces) on 16 vCPUs (AMD EPYC), summing to 5.9 min.", "r²SCAN+rVV10 relaxation in a fixed cell (7 atoms, 81 k-points, cell with vacuum, 5 steps): 22 s on 4 vCPUs (Intel Xeon Platinum 8375C).", "r²SCAN+rVV10 single point, 2 runs (7 atoms): 15 s (169 k-points, cell with vacuum) and 47 s (845 k-points) on 4 vCPUs (AMD EPYC).", "r²SCAN+rVV10 relaxation in a fixed cell, 4 runs (28 atoms, 27 k-points, cell with vacuum): from 55 s (6 steps) to 2.3 min (12 steps) on 16 vCPUs (AMD EPYC), summing to 6.4 min.", "r²SCAN+rVV10 single point, 6 runs: from 21 s (7 atoms, 936 k-points) to 68 s (28 atoms, 52 k-points, cell with vacuum) on 16 vCPUs (AMD EPYC), summing to 4.3 min.", "Together these used 4.5 vCPU-hours.", "These runs were for 5 cuts of its faces together."]}}